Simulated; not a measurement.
{"formula": "La5B2N6", "space_group": "C2/m", "property": "surface energy and work function", "of": {"face": "(0 0 1)", "terminations": ["half a plane of La, with N at 0.90 Å beneath it as cut", "half a plane of La, with N at 0.71 Å and La at 1.68 Å beneath it as cut"]}, "method": {"name": "r²SCAN on a slab", "program": "dft", "known_error": "In our r²SCAN tests, work functions were 0.2 eV too low on average and up to 0.7 (37 faces of 16 crystals), and five elements' mean surface energies within 21% of measurement; compounds' are untested."}, "notes": ["The surface stress is rough: in our test on one face of a metal, it went from 0.8 to 1.9 N/m with the mesh and the thickness.", "The cut leaves half of one plane on each side, and a face that ends in a whole plane can have very different values.", "The slab's two sides differ, so its energy and stress are their means, and any pair of numbers is in the order of the terminations.", "The slab is bare and stoichiometric. A learned potential (PET-OMat) chose its cut and starting positions, from which r²SCAN relaxed it, with its middle held. A reconstruction may have been missed, and no other thickness was tried."], "caution": "Some of these results are doubtful; see the notes after them.", "values": {"mean_surface_energy_J_per_m2": 1.22, "work_function_eV": [1.27, 1.26], "mean_tensile_surface_stress_averaged_over_directions_N_per_m": 0.6, "outer_atoms_move_out_from_slab_middle_A": [{"La": -0.15}, {"La": -0.18}]}, "structure": {"cell": {"a": 12.561, "b": 3.699, "c": 9.051, "beta": 105.55}, "sites": [["La", "2a", 0, 0, 0], ["La", "4i", 0.3083, 0, 0.1816], ["La", "4i", 0.3751, 0, 0.6257], ["B", "4i", 0.0546, 0, 0.5888], ["N", "4i", 0.0258, 0, 0.7363], ["N", "4i", 0.1707, 0, 0.5824], ["N", "4i", 0.3438, 0, 0.922]], "relaxed_in": "r²SCAN", "starting_structure": "a measured one from the Crystallography Open Database", "slab": {"atoms": 52, "thickness_A": 17.4, "surface_cell": {"a": 6.55, "b": 7.4, "gamma": 73.6}}}, "ground_state": {"method": "r²SCAN", "program": "dft", "energy_above_hull_meV_per_atom": 0, "magnetic_order": "none"}, "notes_on_the_results": {"notes": ["A work function as low as this is doubtful, and the real one is probably higher.", "The cut breaks 32.3 La–La (3.70 to 3.89 Å) and 23.7 La–N (2.49 to 2.81 Å) bonds per nm², besides 4.3 La–B (2.96 Å) contacts, for the two new faces together.", "Another cut of this face gives 1.35 J/m², as the mean of its two sides."]}, "run_times": {"this_property": ["The learned potential PET-OMat, first guess at the structure, which DFT may not use (13 atoms): 8 s on 4 vCPUs (Intel Xeon).", "The learned potential PET-OMat, screening and relaxations of candidate slabs, 3 runs (at most 112 atoms): from 52 s (1 face) to 6.0 min (17 faces) on 16 vCPUs, summing to 8.0 min.", "r²SCAN relaxation in a fixed cell, 3 runs (cell with vacuum): from 73 s (26 atoms, 60 k-points, 6 steps) to 2.8 min (78 atoms, 12 k-points, 8 steps) on 16 vCPUs (AMD EPYC), summing to 5.8 min.", "r²SCAN relaxation in a fixed cell (52 atoms, 30 k-points, cell with vacuum, 7 steps): 8 s on one H100 GPU.", "r²SCAN single point, 7 runs: from 34 s (13 atoms, 1,080 k-points) to 2.5 min (78 atoms, 30 k-points, cell with vacuum) on 16 vCPUs, summing to 10 min.", "r²SCAN single point (52 atoms, 72 k-points, cell with vacuum): 7 s on one H100 GPU.", "Together these used 6.4 vCPU-hours and 15 s of an H100.", "These runs were for 4 cuts of its faces together."]}}